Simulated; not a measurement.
{"formula": "Zr2Fe3Sn", "space_group": "P6_3/mmc", "property": "electric field gradients and quadrupole couplings", "method": {"name": "r²SCAN", "program": "dft", "known_error": "In our tests on 74 crystals, none a known magnet or with a U, 83 quadrupole couplings lay typically 10% from the measured ones, but small ones can be far off, and in four salts with nearly degenerate d orbitals Fe's Mössbauer splittings were mostly 1.6 to 3 times too large."}, "notes": ["The gradients are for atoms at rest. Vzz is the tensor's principal value of largest size. A coupling is the size of eQVzz/h, for the isotope's tabulated quadrupole moment Q (Stone, IAEA, INDC(NDS)-0833, 2021).", "Spin–orbit coupling is left out, which can move the gradients at and beside Sn. In our tests it moved some heavy elements' by next to nothing, and Bi's in Bi₂Se₃ by over half.", "The gradients are those of the magnetic state, whose order, uneven filling of the orbitals or slight distortion can give a site a gradient or an asymmetry that the structure's symmetry forbids. Where it makes a site's atoms differ, the largest is given. An NQR line leaves out the hyperfine field of that order, which would split it.", "The remaining notes are on the crystal's structure and ground state.", "r²SCAN puts the magnetic metals Cr, Fe and Co too low in energy beside many of their compounds, so one that has been made can seem unstable, most of all where that element is among its competing phases.", "r²SCAN can give a metal moments that are too large, or that the real one lacks, and can choose the wrong order."], "caution": "Some of these results are doubtful; see the notes after them.", "values": {"sites": {"Zr": {"Vzz_1e21_V_per_m2": -1.9, "asymmetry": 0.0, "Vzz_axis": "along c (towards a neighbouring Zr)", "isotope": "91Zr", "quadrupole_coupling_size_MHz": 8.08, "highest_NQR_line_MHz": 2.42}, "Fe": {"Vzz_1e21_V_per_m2": -4.29, "asymmetry": 0.38}, "Sn": {"Vzz_1e21_V_per_m2": -2.19, "asymmetry": 0.0}}}, "structure": {"cell": {"a": 5.156, "c": 8.599}, "sites": [["Zr", "4f", "1/3", "2/3", 0.0674], ["Fe", "6h", 0.8233, 0.6466, 0.25], ["Sn", "2a", 0, 0, 0]], "relaxed_in": "r²SCAN", "starting_structure": "a guess, made by putting other elements into another crystal's structure, and relaxing or resizing it with learned potentials"}, "ground_state": {"method": "r²SCAN", "program": "dft", "energy_above_hull_meV_per_atom": 75, "magnetic_order": "ferrimagnetic"}, "notes_on_the_results": {"notes": ["At Fe and Sn, a coarser mesh of k-points may change the gradient by up to a quarter, or by 0.04 × 10²¹ V/m² where it is small."]}, "run_times": {"this_property": ["r²SCAN single point with electric field gradients, 2 runs (12 atoms, spin-polarised): 17 s (600 k-points) and 53 s (1,176 k-points) on 16 vCPUs (AMD EPYC)."]}}